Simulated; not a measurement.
{"formula": "Cs3Pb2Br7", "space_group": "I4/mmm", "property": "refractive index and optical absorption", "method": {"name": "r²SCAN+rVV10 by independent particles, moved to HSE06's gap, without excitons, local fields, phonons or spin–orbit coupling", "program": "dft", "known_error": "In our tests on 54 crystals with direct gaps over 1.2 eV, it missed the refractive index measured below the gap by 3% on average, while Abbe numbers were about a quarter too high, and absorption near the edge was often only half the measured."}, "notes": ["If p, d or f levels of Pb form a band edge, spin–orbit coupling mixes them, which can shrink the spread between polarisations.", "The onsets share the error of HSE06's gap. In our tests on ten halides of Tl or Pb, HSE06 without spin–orbit coupling missed the measured gap by 0.3 eV on average, either way.", "If this is a halide perovskite, its gap with the coupling is far too narrow: in our tests by 0.5 eV with germanium, and in static cubic cells by 1.1 to 2.1 with tin and 1.5 with lead.", "Coordinates of k are in the reciprocal axes of the conventional cell.", "The remaining notes are on the crystal's structure and ground state.", "Without spin–orbit coupling, the gap in r²SCAN+rVV10 of a halide of Tl or Pb is typically about 10% too narrow.", "With spin–orbit coupling a gap in r²SCAN+rVV10 is usually too narrow, so it needn't be nearer the real one than the gap without."], "caution": "Some of these results are doubtful; see the notes after them.", "values": {"refractive_index_at_long_wavelengths": 1.97, "electronic_permittivity": 3.87, "refractive_index_at_589_nm": 2.1, "refractive_index_at_589_nm_by_polarisation": {"across c": 2.14, "along c": 2.03}, "birefringence_at_long_wavelengths": 0.045, "birefringence_at_589_nm": 0.109, "abbe_number": null, "onset_of_direct_absorption_at_1_per_μm_eV": 2.59, "onset_above_band_gap_eV": 0.0, "onset_of_direct_absorption_at_10_per_μm_eV": 3.19, "direct_absorption_at_589_nm_per_μm": 0, "efficiency_of_an_ideal_solar_cell_0.5_μm_thick_by_direct_absorption_percent": 10.7}, "structure": {"cell": {"a": 5.862, "c": 29.449}, "sites": [["Cs", "2a", 0, 0, 0], ["Cs", "4e", 0, 0, 0.1788], ["Pb", "4e", 0, 0, 0.3983], ["Br", "2b", 0, 0, 0.5], ["Br", "4e", 0, 0, 0.2985], ["Br", "8g", 0, 0.5, 0.0954]], "relaxed_in": "r²SCAN+rVV10", "starting_structure": "a calculated one from the Alexandria database"}, "ground_state": {"method": "r²SCAN+rVV10", "program": "dft", "energy_above_hull_meV_per_atom": 31, "magnetic_order": "none"}, "notes_on_the_results": {"notes": ["Every transition is moved up by 0.28 eV, which makes the least direct gap 2.59 eV, as in HSE06. That is also its band gap.", "The transition across r²SCAN+rVV10's least direct gap, at the zone-boundary point k = (0.5, 0.5, 0), is allowed: its Kane energy 2|p|²/m is 3.51 eV, as a mean over polarisations (5.3 across c and 0.00 along c). Another strong transition lies only 0.05 eV higher, and isn't counted.", "Some polarisation reaches 1 per μm at 2.59 eV, and at 3.30 eV all of them do, a spread of 0.72 eV. By axis, it is first reached at 2.59 eV across c and 3.30 eV along c.", "Up to 10 eV, the mean ε₂, smoothed by 0.1 eV, has peaks of 4.3 at 5.0 eV and 3.1 at 8.0 eV.", "The mean index rises by 0.2108 from 656 to 486 nm, for an Abbe number of 5.2, which doesn't count, since the crystal absorbs at or near those wavelengths.", "Sunlight (AM1.5G) offers 5.2 mA/cm² above the band gap of 2.59 eV, of which a film 500 nm thick on a mirror, with no reflection at its front, absorbs 5.1. With only the radiative loss of a perfect absorber with that gap, a film's efficiency would be 10.7%.", "Spin–orbit coupling, which is left out, narrows the least direct gap by 1.00 eV, and may move the onsets by as much. The absorption at 589 nm could then be much stronger. A solar cell's efficiency could be far from this one."]}, "run_times": {"this_property": ["HSE06 single point with band energies (12 atoms, 25 k-points, bands at 2 k-points): 9 s on 16 vCPUs (AMD EPYC).", "r²SCAN+rVV10 single point with independent-particle optics (12 atoms, 49 k-points, 136 bands, k·p interpolation between the k-points): 51 s on 4 vCPUs (Intel Xeon).", "r²SCAN+rVV10 single point with independent-particle optics (12 atoms, 49 k-points, 1 k-point for the optics, 27 empty bands): 30 s on 4 vCPUs (Intel Xeon).", "Together these used 7.8 vCPU-minutes."]}}